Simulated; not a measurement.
{"material": "amorphous Ta₀.₉Si₀.₁O₂.₄₅ on Si", "family": "amorphous insulators on silicon, germanium and other cubic channels", "design": {"channel": "Si", "host": "Ta", "guest": "Si", "share": 0.1, "nitrogen": 0}, "what": "one cell of amorphous Ta₀.₉Si₀.₁O₂.₄₅", "formula": "Ta26O71Si3", "method": "Quenched from the melt with the learned potential PET-MAD, which also gave the vibrations, and relaxed with its cell in r²SCAN (our DFT code). The gap with vibrations is from one snapshot, so its difference from the gap at rest is noisy. A gap is at Γ. It passes over one filled level for every 20 anions, and up to as many empty ones that are spread over fewer than ten atoms. The optical permittivity is from r²SCAN in VASP.", "check_against_measurements": {"summary": "This method failed its check, against internal photoemission from one group on 12 channels and photoemission from seven groups on silicon. Between channels, a change in the insulator's conduction edge over the channel's valence edge was 0.68 eV off (root mean square), where 0.5 was allowed and predicting no change gives 0.70. A change of insulator was 0.69 eV off for electrons, against 0.64, and 0.87 for holes, against 0.92. Without silica, both were about twice as far off as predicting no change. Against internal photoemission, the conduction edges of insulators other than silica lay 0.5 eV too low on silicon, on average, and 0.5 eV too high on germanium. Barriers for holes were 0.7 eV too high on average, and Al₂O₃'s and HfO₂'s on silicon 0.9 to 2.3 eV too high. Nine of the alloy channels weren't compared, SiGe among them. The channel's gap, which the barrier for electrons subtracts, is unchecked, as are the density, the permittivity and the bonds.", "properties": {}}, "caveats": ["By our own rule, a cell is partly crystallised if its cations' strongest Bragg peak is over half a perfect crystal's. Glassy ones have 0.15 to 0.4 of it, and some lie between.", "The hybrid's gaps of these glasses can miss those of real films by about 2 eV either way. Silica's is 9.9 eV against a measured 8.9 (Afanas'ev and Stesmans, 2000)."], "quench_ps": 13.8, "partly_crystallised": false, "density_g_cm3": 6.653, "optical_permittivity_zz": 3.917, "gap_ev": {"r2scan": 4.014, "hse06": 5.07, "dielectric_dependent_pbe0": 5.885, "dielectric_dependent_pbe0_with_vibrations": 5.632}, "cations": {"Si": {"anions_around": 4.0, "median_bond_angstrom": 1.628}, "Ta": {"anions_around": 5.577, "median_bond_angstrom": 1.944}}, "largest_force_left_ev_angstrom": 0.041, "structure_from_learned_potential": {"lattice_angstrom": [[11.387, 0.0, 0.0], [0.0, 11.387, 0.0], [0.0, 0.0, 11.387]], "sites_fractional": [["Si", 0.1976, 0.2979, 0.985], ["O", 0.104, 0.4101, 0.7018], ["O", 0.7076, 0.4998, 0.923], ["O", 0.4182, 0.1529, 0.8662], ["Ta", 0.5815, 0.5889, 0.0207], ["Ta", 0.6477, 0.384, 0.2121], ["Ta", 0.9582, 0.0044, 0.6426], ["Ta", 0.3223, 0.6936, 0.8679], ["O", 0.9431, 0.9269, 0.2714], ["O", 0.7206, 0.5699, 0.7127], ["O", 0.2149, 0.2368, 0.549], ["Ta", 0.3448, 0.9855, 0.2145], ["O", 0.3894, 0.0899, 0.3312], ["O", 0.1447, 0.3891, 0.3572], ["O", 0.9692, 0.6344, 0.7348], ["Ta", 0.13, 0.4152, 0.2008], ["Ta", 0.0475, 0.5015, 0.8234], ["O", 0.3984, 0.9295, 0.5771], ["Ta", 0.3031, 0.0935, 0.5675], ["O", 0.1772, 0.9846, 0.2552], ["O", 0.7914, 0.0109, 0.6599], ["O", 0.5498, 0.369, 0.81], ["O", 0.463, 0.1421, 0.5527], ["O", 0.5769, 0.2456, 0.2502], ["O", 0.3242, 0.0371, 0.057], ["Ta", 0.9974, 0.6999, 0.5727], ["O", 0.7822, 0.5053, 0.4953], ["O", 0.7565, 0.9957, 0.9624], ["Ta", 0.0786, 0.9373, 0.3813], ["Ta", 0.8051, 0.628, 0.8509], ["Si", 0.6365, 0.9701, 0.2321], ["O", 0.711, 0.8416, 0.2154], ["O", 0.0352, 0.1249, 0.7226], ["O", 0.6678, 0.6874, 0.3816], ["Ta", 0.8102, 0.3464, 0.4738], ["Ta", 0.4842, 0.2851, 0.9347], ["O", 0.5859, 0.9368, 0.7773], ["Ta", 0.3043, 0.0222, 0.8889], ["O", 0.8961, 0.7911, 0.058], ["O", 0.5534, 0.4204, 0.0602], ["Ta", 0.9732, 0.654, 0.1286], ["O", 0.5399, 0.5424, 0.5362], ["O", 0.4678, 0.6507, 0.1314], ["O", 0.1183, 0.6978, 0.1763], ["O", 0.8726, 0.6807, 0.2605], ["O", 0.1869, 0.6066, 0.8356], ["Ta", 0.8732, 0.9373, 0.1271], ["O", 0.9465, 0.6017, 0.9597], ["O", 0.1782, 0.1779, 0.913], ["O", 0.4523, 0.6014, 0.9078], ["O", 0.3731, 0.8724, 0.8469], ["O", 0.7315, 0.2327, 0.8533], ["Ta", 0.3132, 0.6729, 0.1872], ["O", 0.9714, 0.029, 0.4786], ["O", 0.8425, 0.7174, 0.5399], ["Ta", 0.7549, 0.1764, 0.0122], ["Ta", 0.1379, 0.3907, 0.5339], ["O", 0.2464, 0.5098, 0.1464], ["O", 0.9189, 0.1905, 0.9534], ["O", 0.161, 0.2728, 0.1227], ["O", 0.3322, 0.3407, 0.9784], ["O", 0.7956, 0.7836, 0.7833], ["O", 0.6003, 0.7686, 0.6059], ["O", 0.5123, 0.957, 0.1693], ["O", 0.1092, 0.4025, 0.9467], ["O", 0.6821, 0.7044, 0.9488], ["Ta", 0.7227, 0.3821, 0.785], ["O", 0.7836, 0.3755, 0.3105], ["Ta", 0.6832, 0.6341, 0.5422], ["Si", 0.7304, 0.6996, 0.2565], ["O", 0.885, 0.4416, 0.8142], ["Ta", 0.5407, 0.1718, 0.4071], ["O", 0.0291, 0.8565, 0.646], ["Ta", 0.7488, 0.9358, 0.806], ["O", 0.2744, 0.0636, 0.722], ["O", 0.5519, 0.4763, 0.307], ["O", 0.1969, 0.9969, 0.4851], ["Ta", 0.4279, 0.48, 0.431], ["O", 0.9914, 0.017, 0.0571], ["O", 0.7477, 0.3347, 0.6352], ["O", 0.2873, 0.464, 0.5295], ["O", 0.6161, 0.0214, 0.3613], ["O", 0.335, 0.822, 0.2548], ["O", 0.4406, 0.3182, 0.417], ["O", 0.9699, 0.3238, 0.4999], ["O", 0.7421, 0.0539, 0.1672], ["O", 0.6911, 0.5986, 0.1606], ["O", 0.3464, 0.5921, 0.3334], ["Ta", 0.0279, 0.081, 0.8942], ["O", 0.9871, 0.4869, 0.1664], ["O", 0.0713, 0.7833, 0.4342], ["Ta", 0.4753, 0.8434, 0.6832], ["O", 0.0612, 0.5559, 0.526], ["O", 0.7678, 0.3109, 0.0971], ["O", 0.5849, 0.1856, 0.0195], ["O", 0.1526, 0.9606, 0.8991], ["O", 0.2878, 0.7342, 0.0232], ["O", 0.6879, 0.2247, 0.4586], ["O", 0.9272, 0.9668, 0.8245], ["O", 0.3802, 0.7088, 0.7059]]}, "structure_after_r2scan": {"lattice_angstrom": [[11.095, 0.032, 0.036], [0.032, 11.365, 0.122], [0.036, 0.122, 11.73]], "sites_fractional": [["Si", 0.205, 0.2962, 0.9842], ["O", 0.1065, 0.4128, 0.6972], ["O", 0.6994, 0.5037, 0.9142], ["O", 0.4296, 0.1445, 0.8608], ["Ta", 0.588, 0.5894, 0.0276], ["Ta", 0.6616, 0.3824, 0.2143], ["Ta", 0.9524, 0.0028, 0.6429], ["Ta", 0.323, 0.6907, 0.875], ["O", 0.9457, 0.9382, 0.2704], ["O", 0.7146, 0.5692, 0.7076], ["O", 0.217, 0.2411, 0.5577], ["Ta", 0.343, 0.9887, 0.2085], ["O", 0.3949, 0.0958, 0.3141], ["O", 0.1448, 0.3865, 0.3582], ["O", 0.9727, 0.6329, 0.7303], ["Ta", 0.1354, 0.4079, 0.2031], ["Ta", 0.0496, 0.4958, 0.8184], ["O", 0.3825, 0.9241, 0.5882], ["Ta", 0.2982, 0.0939, 0.5785], ["O", 0.1762, 0.9942, 0.2636], ["O", 0.7826, 0.0097, 0.6679], ["O", 0.5317, 0.3815, 0.7903], ["O", 0.4602, 0.1319, 0.5456], ["O", 0.588, 0.2457, 0.2547], ["O", 0.3228, 0.0353, 0.0536], ["Ta", 0.0003, 0.7017, 0.5742], ["O", 0.7811, 0.5011, 0.4998], ["O", 0.748, 0.997, 0.9597], ["Ta", 0.0746, 0.9452, 0.3866], ["Ta", 0.8088, 0.6258, 0.8522], ["Si", 0.6364, 0.9646, 0.2337], ["O", 0.7166, 0.8388, 0.2172], ["O", 0.0331, 0.1247, 0.7157], ["O", 0.6732, 0.6842, 0.3804], ["Ta", 0.8096, 0.3422, 0.4785], ["Ta", 0.4977, 0.2745, 0.9204], ["O", 0.5796, 0.926, 0.7807], ["Ta", 0.299, 0.0184, 0.891], ["O", 0.9128, 0.8019, 0.0617], ["O", 0.5699, 0.4243, 0.069], ["Ta", 0.9762, 0.6532, 0.1246], ["O", 0.5381, 0.5418, 0.5314], ["O", 0.4738, 0.6563, 0.1332], ["O", 0.1226, 0.6948, 0.175], ["O", 0.8834, 0.6808, 0.259], ["O", 0.186, 0.6052, 0.8401], ["Ta", 0.8777, 0.9444, 0.1291], ["O", 0.9459, 0.6077, 0.9576], ["O", 0.1774, 0.1792, 0.9121], ["O", 0.4577, 0.6012, 0.9181], ["O", 0.3636, 0.8677, 0.8482], ["O", 0.687, 0.2591, 0.8771], ["Ta", 0.3141, 0.6737, 0.1871], ["O", 0.9576, 0.0272, 0.4825], ["O", 0.8424, 0.7201, 0.5407], ["Ta", 0.7472, 0.1733, 0.0139], ["Ta", 0.1385, 0.3936, 0.5306], ["O", 0.2539, 0.5044, 0.152], ["O", 0.8955, 0.1959, 0.9141], ["O", 0.1687, 0.2712, 0.1187], ["O", 0.3453, 0.3322, 0.9743], ["O", 0.7937, 0.7799, 0.7801], ["O", 0.5972, 0.7704, 0.5972], ["O", 0.5117, 0.9478, 0.171], ["O", 0.1142, 0.3987, 0.9403], ["O", 0.6969, 0.7052, 0.9581], ["Ta", 0.703, 0.3989, 0.7724], ["O", 0.796, 0.3739, 0.3172], ["Ta", 0.6826, 0.6349, 0.5392], ["Si", 0.7372, 0.6972, 0.2582], ["O", 0.8814, 0.4473, 0.816], ["Ta", 0.538, 0.168, 0.4017], ["O", 0.0302, 0.8568, 0.6472], ["Ta", 0.746, 0.9312, 0.8115], ["O", 0.2703, 0.0645, 0.7308], ["O", 0.5611, 0.4726, 0.3079], ["O", 0.191, 0.01, 0.488], ["Ta", 0.432, 0.4789, 0.424], ["O", 0.9737, 0.0481, 0.0519], ["O", 0.7522, 0.3268, 0.6425], ["O", 0.2899, 0.466, 0.5237], ["O", 0.6184, 0.0172, 0.3582], ["O", 0.3285, 0.8234, 0.2491], ["O", 0.4392, 0.315, 0.4129], ["O", 0.9725, 0.3178, 0.5043], ["O", 0.7369, 0.05, 0.1637], ["O", 0.7024, 0.5977, 0.1644], ["O", 0.3493, 0.5933, 0.3309], ["Ta", 0.02, 0.0916, 0.8824], ["O", 0.9937, 0.4848, 0.1596], ["O", 0.0746, 0.7901, 0.4377], ["Ta", 0.4728, 0.8375, 0.6841], ["O", 0.0608, 0.5577, 0.5249], ["O", 0.7817, 0.2943, 0.1067], ["O", 0.5755, 0.181, 0.0362], ["O", 0.1434, 0.9636, 0.9077], ["O", 0.288, 0.7304, 0.0249], ["O", 0.686, 0.2223, 0.4612], ["O", 0.927, 0.9651, 0.8237], ["O", 0.3866, 0.7002, 0.7166]]}, "run_times": ["r²SCAN and HSE06 on the channel's crystal in our DFT code (8 atoms): 26 s on 16 vCPUs (Intel Xeon).", "melt, quench and vibrations of the glass with PET-MAD, 6 runs (100 atoms): 1,555 to 1,980 s each on 4 vCPUs (AMD EPYC).", "r²SCAN relaxation of the glass in our DFT code, 6 runs (100 atoms): 198 to 371 s each on 16 vCPUs (AMD EPYC, Intel Xeon).", "levels of the glass in our DFT code, once with HSE06 and twice with dielectric-dependent PBE0, 6 runs (100 atoms): 230 to 503 s each on 16 vCPUs (AMD EPYC, Intel Xeon).", "melt and quench of the insulator on the channel with PET-MAD, 10 runs (211 atoms): 516 to 1,146 s each on 16 vCPUs (AMD EPYC, Intel Xeon).", "r²SCAN relaxation of the stack in our DFT code, 10 runs (211 atoms): 129 to 373 s each on 16 vCPUs (AMD EPYC, Intel Xeon)."]}